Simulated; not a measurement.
{"formula": "FeBAs2O6", "space_group": "C2/c", "property": "magnetocrystalline anisotropy and orbital moments", "method": {"name": "r²SCAN with spin–orbit coupling, in the projected form, by second variation", "program": "dft", "known_error": "On insulators with first-row d³ or high-spin d⁵ ions in our tests, it missed the measured anisotropy by up to 0.35 meV per magnetic atom. On eight of those in the DFT code, second variation missed by up to 0.13 meV, which was half of that crystal's measured value, and gave the wrong sign for one with a tiny anisotropy. r²SCAN has no unique form for spins that can tilt. On 60 random magnets with small cells, in the DFT code but with older PAW data and coarser k-meshes, the spin–orbit part in its multicollinear form, which we trust less, differed from the projected form's by a median of 21%, and had the other sign for 6. In the projected form, second variation came within 10% of self-consistent runs for 56 of the 58 of those that had both."}, "notes": ["These values belong to the calculated collinear order, which may well not be the real one, and another order would have others.", "The anisotropy is for 0 K, and includes the dipolar energy. We haven't tested the orbital moments against measurements.", "An element's sites are numbered as they come in the structure.", "The remaining notes are on the crystal's structure and ground state.", "In our tests on oxides, the gap in r²SCAN with a U missed measured ones by 0.5 eV on average, and was about as often too wide as too narrow.", "r²SCAN+U+rVV10 can choose the wrong magnetic order, or give one to a crystal that really has none."], "caution": "Some of these results are doubtful; see the notes after them.", "values": {"anisotropy_constant_MJ_per_m3": 0.065, "anisotropy_energy_meV_per_magnetic_atom": 0.052, "easy_axis": "[0.13 0 1]", "hard_axis": "[1 0 −0.08]", "direction_is_clear_of_the_known_error": false, "orbital_moments_μB": {"spins along [0.13 0 1]": {"Fe": 0.018}, "spins along b": {"Fe": 0.018}}}, "structure": {"cell": {"a": 13.879, "b": 7.992, "c": 4.903, "beta": 110.89}, "sites": [["Fe", "4e", 0, 0.1146, 0.25], ["B", "4e", 0, 0.8013, 0.25], ["As", "8f", 0.1827, 0.3653, 0.1566], ["O", "8f", 0.0488, 0.2973, 0.0214], ["O", "8f", 0.0742, 0.0918, 0.6798], ["O", "8f", 0.1707, 0.4325, 0.492]], "relaxed_in": "r²SCAN+U+rVV10 (U = 2.5 eV on Fe)", "starting_structure": "a calculated one from the Alexandria database"}, "ground_state": {"method": "r²SCAN+U+rVV10", "program": "dft", "energy_above_hull_meV_per_atom": 139, "magnetic_order": "antiferromagnetic"}, "notes_on_the_results": {"notes": ["In the calculated order, spins are opposed in all of the Fe–Fe pairs at 3.06 Å. The real crystal's pattern can be another.", "Spin–orbit coupling is added to the collinear state by second variation. In r²SCAN the spin moments within atomic spheres are Fe ±3.86, O1 ±0.06 μB. This calculation leaves out the U, so its moments and gap differ from the ground state's. Without spin–orbit coupling, and on a rough k-mesh, the gap is about 1.5 eV.", "The easiest direction comes out as [0.13 0 1]. Spins along b cost 0.052 meV per magnetic atom more, and along [1 0 −0.08], the hardest, 0.068. The barrier between the first two is K = 0.065 MJ/m³, to within about 0.001 from the k-points and their smearing. In our tests on insulators semilocal functionals have missed by as much as this K, so which direction is easiest is in some doubt.", "In meV per magnetic atom, the energy along b less that along [0.13 0 1] is made of +0.050 from spin–orbit coupling in second variation and +0.002 from the dipolar fields between the atoms (without a sample's shape). Half the change in each element's spin–orbit energy is Fe +0.074, B +0.000, As −0.004, O −0.017. That splits what two elements cause together equally between them, and would add up to the first part if second order were exact.", "Orbital moments are means over a site's atoms, projected on orthogonalised (Löwdin) atomic orbitals, in second variation, and positive where parallel to the atom's spin.", "The dipolar part is summed over the spin density of the run without spin–orbit coupling. It leaves out each atom's field on itself, taking an atom to be all the points that lie nearest to it. With touching spheres as the atoms, it would be −0.004 meV per magnetic atom, in place of +0.002.", "In its projected form, r²SCAN sees the spin density only along the direction that is being tested, so a tilt of the spins away from that direction has no exchange field.", "The finest k-mesh has 360 points, with a smearing of 0.05 eV. The directions are compared by their free energies at that smearing. The PAW data and the cutoff, of 594 eV, are the defaults of the DFT code."]}, "run_times": {"this_property": ["r²SCAN single point (20 atoms, 45 k-points, spin-polarised): 1.9 min on 4 vCPUs (Intel Xeon).", "NumPy and SciPy, dipolar sum over the spin density: 22 s on 4 vCPUs (Intel Xeon).", "r²SCAN single point with force-theorem magnetic anisotropy, continued from the converged state (20 atoms, 45 k-points, 360-point k-mesh for the non-self-consistent bands, spin-polarised): 6.3 min on 4 vCPUs (Intel Xeon).", "Together these used 34 vCPU-minutes."]}}